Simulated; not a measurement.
{"formula": "InAl7N8", "space_group": "Cm", "property": "point defect", "of": {"defect": "Mg on Al's site", "site": ["Al", "2a", 0.0872, 0, 0.6678]}, "method": {"name": "HSE06 supercell at one k-point, with the atoms relaxed from where r²SCAN left them after a search in PBEsol, and corrected for its size, with r²SCAN's changes of energy in a larger supercell of 128 atoms", "program": "VASP 6.6.1, with our DFT code for the band gap and the permittivities, and pydefect 0.10.1 for the correction", "known_error": "Only two deep acceptors' levels were checked, which were 0.06 and 0.13 eV deeper than measured; it binds localised holes less deeply than our study in r²SCAN, by up to 2 eV in the widest gaps; those tests had no larger supercell and no relaxation in the hybrid."}, "notes": ["Only the nearest neighbours are listed, so longer bonds may be left out. An element's sites are numbered in the order in which the structure lists them.", "The remaining notes are on the crystal's structure and ground state.", "The gap in r²SCAN is typically 20 to 30% too narrow, by our tests."], "caution": "Some of these results are doubtful; see the notes after them.", "values": {"host_band_gap_eV": 4.55, "stable_charges": [0, -1], "further_charges_may_be_stable": true, "transition_levels": [{"charges": "0/-1", "above_valence_band_eV": 0.62, "below_conduction_band_eV": 3.93}]}, "structure": {"cell": {"a": 10.17, "b": 6.314, "c": 7.463, "beta": 132.77}, "sites": [["In", "2a", 0, 0, 0], ["Al", "2a", 0.0872, 0, 0.6678], ["Al", "2a", 0.5007, 0, 0.0077], ["Al", "2a", 0.5767, 0, 0.6676], ["Al", "4b", 0.2497, 0.2528, 0.5039], ["Al", "4b", 0.3372, 0.2498, 0.1753], ["N", "2a", 0.2086, 0, 0.0022], ["N", "2a", 0.277, 0, 0.6696], ["N", "2a", 0.6919, 0, 0.0059], ["N", "2a", 0.7505, 0, 0.6437], ["N", "4b", 0.0273, 0.2674, 0.1858], ["N", "4b", 0.4389, 0.2528, 0.5055]], "relaxed_in": "r²SCAN", "starting_structure": "an ordered model of a disordered alloy, made by putting other elements into a structure from the Materials Project or the Crystallography Open Database and relaxing it with the learned potential PET-OMat"}, "ground_state": {"method": "r²SCAN", "program": "our DFT code", "energy_above_hull_meV_per_atom": 46, "magnetic_order": "none"}, "notes_on_the_results": {"notes": ["Charges from +1 to −1 were calculated, in a supercell of 64 atoms whose images lie 9.8 Å apart. There, at one mean-value k-point, away from Γ, VASP relaxed 45 defect structures with PBEsol, and then, with r²SCAN, the best at each charge that the defect held. A relaxation stops, often at its first step in the second functional, once it is predicted to gain under 4 meV more in the first or 8 meV in the second, and that gain is counted. One that runs out of steps may have up to 50 meV left. The size correction (after Kumagai and Oba) uses a static permittivity of 8.2 to 9.5 by axis. Each of three sites of Al had its own search through the charges. The numbers here are for the site Al1, on which the defect costs least in r²SCAN, to within 0.05 eV, at a charge of 0. Of the five sites that Al has, only three were calculated.", "VASP then relaxed the perfect cell and three of the defect's structures in HSE06, on the same lattice. The perfect cell's atoms moved by up to 0.01 Å, which gained 0.01 eV, and the defect's structures were given the same moves beforehand. The valence-band top is the perfect cell's highest level, moved by r²SCAN's step from its k-point to the true top. The gap of 4.55 eV is HSE06's by our DFT code on r²SCAN's structure, plus the 0.02 eV by which relaxing widened it at the cell's k-point.", "With r²SCAN, VASP also relaxed the states that are stable or nearly so in a larger supercell, of 128 atoms whose images lie 12.0 Å apart, and corrected them likewise. That changed their energies by 0.00 eV at 0 and +0.02 eV at −1. HSE06 wasn't run in that cell, and its energies at those charges are given the same changes.", "As the Fermi level rises through the gap, the defect's charge goes from 0 to −1. (0/−1) lies 0.62 eV above the valence-band top and 3.93 eV below the conduction-band bottom. No positive state was found to be stable in the gap (but no starting structure put a second hole into the first one's distortion).", "Counting from the valence-band top, the study from r²SCAN's energies, in HSE06's gap of 4.53 eV on r²SCAN's structure, has (0/−1) at 0.88 eV. That study's energy at a charge of 0 isn't plain r²SCAN's, whose self-interaction tends to spread a carrier. The trapped hole's energy is taken from its orbital, as calculated in the same structure without that carrier.", "At a charge of −1, it has 4 N at 2.03 to 2.08 Å, where Al had 4 N at 1.89 to 1.92 Å. At a charge of 0, with one unpaired electron and 47% of the atoms' spin on one N, it has 4 N at 2.04 to 2.12 Å, where Al had 4 N at 1.89 to 1.92 Å.", "The defect's own relaxation in HSE06 gained 0.01 eV at +1, 0.01 eV at 0 and 0.00 eV at −1. At a charge of 0 a carrier has a wide orbital, which in so small a cell gains up to 0.19 eV too much by exchange with itself, so it may be bound that much less. With self-interaction taken out, the study in r²SCAN traps a hole 0.88 eV from the valence-band top, at a charge of 0. Methods can differ by half an eV or more on such a carrier, even on one structure.", "The following capture's numbers are only for information, and aren't settled, since a carrier has a wide orbital, which so small a cell confines. At a charge of 0 the defect can capture an electron from the conduction-band bottom, which frees 3.93 eV. The atoms then move, by 1.0 amu^½ Å in mass-weighted distance, and give 0.49 eV to phonons, so the emission peaks at 3.45 eV. Of that relaxation, 0.19 eV is the correction for the cell's size, mostly for the ions' polarisation beyond it. The motion and its forces are only those within the cell. By the forces that set off that motion, the phonons' mean energy is 71 meV, and so the Huang–Rhys factor is 6.9. That makes the band 0.44 eV wide at half its height in the cold, and 0.47 eV at 300 K. The two states' parabolas cross 6.1 eV up, which is the classical barrier to capture without light. Any error in HSE06's gap passes into these energies.", "The levels on the other sites are only for information, and are from r²SCAN's energies in the first supercell, counted from HSE06's valence-band top. On Al5 it costs 0.11 eV more in mid-gap, and has (0/−1) at 0.98 eV. On Al4 it costs 0.33 eV more in mid-gap, and has (0/−1) at 0.97 eV.", "HSE06 often makes so wide a gap too narrow, by a few tenths of an eV or, in the widest, by over 2 eV, so levels may lie further from one edge or both than is given, and one just inside the true gap may be missed."]}, "run_times": {"this_property": ["Our DFT code, r²SCAN single point (16 atoms, 63 k-points): 10 s on 4 vCPUs (AMD EPYC).", "Our DFT code, HSE06 single point (16 atoms, 32 k-points): 27 s on 16 vCPUs (AMD EPYC).", "Our DFT code, r²SCAN single point with band energies (16 atoms, 108 k-points, bands at 4 k-points): 10 s on 4 vCPUs (AMD EPYC).", "Our DFT code, r²SCAN DFPT Γ-point phonons, permittivity and Born charges with their ground state (16 atoms, 63 k-points, 63-point k-mesh for the density and further k-points of its own for the field's response): 34 s on 16 vCPUs (Intel Xeon).", "pydefect, finite-size charge corrections, 64 runs: 1 to 3 s each on 4 vCPUs, summing to 2.6 min.", "Its runs, timed or not, include those on the perfect crystal, and the semilocal search for the defect's structures."]}}